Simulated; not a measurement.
{"formula": "UBr3F", "space_group": "C2/m", "property": "refractive index and optical absorption", "method": {"name": "r²SCAN+rVV10 by independent particles, moved to HSE06's gap, without excitons, local fields, phonons or spin–orbit coupling", "program": "dft", "known_error": "We have no test on magnets, and in our tests on 54 other crystals with direct gaps over 1.2 eV, it missed the refractive index measured below the gap by 3% on average."}, "notes": ["Spin–orbit coupling, which is left out, splits a partly filled f shell, and may change the gap and this spectrum markedly.", "The onsets share the error of HSE06's gap. We have no test on such magnets, and in our tests on four magnetic dioxides of actinides HSE06 missed the measured gap by 0.3 eV on average.", "Coordinates of k are in the reciprocal axes of the conventional cell.", "The remaining notes are on the crystal's structure and ground state.", "A partly filled 5f shell has several states in r²SCAN, and a calculation can end in one that is up to 0.1 eV per atom above the lowest, with another gap and another ranking of the magnetic orders.", "The ground state's moments on uranium are the spins alone, without the orbital moments that spin–orbit coupling brings. The real moments on uranium, and their order, may be quite different, or they may vanish.", "r²SCAN puts the filled 5f levels of uranium too high and the empty ones too low, so the real gap may be much wider than r²SCAN's, as it was by 1.5 to 2 eV in our tests of three dioxides.", "With spin–orbit coupling a gap in r²SCAN+rVV10 is usually too narrow, so it needn't be nearer the real one than the gap without.", "r²SCAN+rVV10 can choose the wrong magnetic order, or give one to a crystal that really has none."], "caution": "Some of these results are doubtful; see the notes after them.", "structure": {"cell": {"a": 11.034, "b": 8.849, "c": 7.993, "beta": 131.45}, "sites": [["U", "4i", 0.1655, 0, 0.4217], ["Br", "4i", 0.1853, 0, 0.7896], ["Br", "8j", 0.0481, 0.3067, 0.2958], ["F", "4i", 0.1702, 0, 0.1736]], "relaxed_in": "r²SCAN+rVV10", "starting_structure": "a calculated one from the Alexandria database"}, "values": {"refractive_index_at_long_wavelengths": 1.91, "electronic_permittivity": 3.64, "refractive_index_at_589_nm": 1.96, "refractive_index_at_589_nm_by_polarisation": {"at 28° from c": 1.9, "at 14° from a": 1.96, "along b": 2.03}, "birefringence_at_long_wavelengths": 0.113, "birefringence_at_589_nm": 0.129, "abbe_number": 20, "onset_of_direct_absorption_at_1_per_μm_eV": 3.14, "onset_above_band_gap_eV": 0.1, "onset_of_direct_absorption_at_10_per_μm_eV": 4.55, "direct_absorption_at_589_nm_per_μm": 0, "efficiency_of_an_ideal_solar_cell_0.5_μm_thick_by_direct_absorption_percent": 2.9}, "ground_state": {"method": "r²SCAN+rVV10", "program": "dft", "energy_above_hull_meV_per_atom": 32, "magnetic_order": "ferromagnetic", "kind_of_order_is_decided_in_this_method": false}, "notes_on_the_results": {"notes": ["Every transition is moved up by 1.95 eV, which makes the least direct gap 3.11 eV, as in HSE06. The band gap in HSE06 is 3.03 eV, and without phonons nothing is absorbed between the two.", "The transition across r²SCAN+rVV10's least direct gap, at the zone-boundary point k = (0, 0, 0.5), is forbidden or nearly so: its Kane energy 2|p|²/m is under 0.01 eV. No transition at that point up to 3.0 eV higher has a mean Kane energy of 1 eV.", "Some polarisation reaches 1 per μm at 3.12 eV, and at 3.21 eV all of them do, a spread of 0.09 eV. The first polarisation lies at 13° from a and the last nearly perpendicular to the ab plane, 85° apart.", "Up to 10 eV, the mean ε₂, smoothed by 0.1 eV, has peaks of 0.68 at 3.3 eV, 0.34 at 3.9 eV, 2.7 at 6.3 eV and 5.0 at 9.3 eV.", "Sunlight (AM1.5G) offers 1.7 mA/cm² above the band gap of 3.03 eV, of which a film 500 nm thick on a mirror, with no reflection at its front, absorbs 1.2 by direct transitions. With only the radiative loss of a perfect absorber with that gap, a film's efficiency would be 2.9%. That is as uncertain as the absorption near the edge.", "The shift exceeds the gap that it corrects, so the strength of the absorption near the edge is uncertain. Where that absorption is strong, the index is uncertain too, even at long wavelengths. In a magnet one shift for all transitions is crude, and those within an ion's own shell, which colour many such crystals, are missing. Local fields would lower the index and the absorption most for light polarised perpendicular to its layers. In our tests on four layered semiconductors, that index less the one within the layers was 0.2 to 0.6 too high, so a large birefringence may be half the real one, and a small one many times too small or of the wrong sign. With uranium, spin–orbit coupling could lower the edge by anything from almost nothing to about 1.2 eV, and no value from this spectrum is corrected for that. If p, d or f levels of uranium form a band edge, spin–orbit coupling mixes them, which can brighten a weak or forbidden transition, though not one that parity forbids, and can shrink the spread between polarisations. r²SCAN+rVV10 misplaces the f levels of uranium, so the transitions from or to them are unreliable.", "The remaining notes are on the crystal's structure and ground state.", "The magnetic order is undecided, since the lowest states are too close to rank with confidence.", "The gap depends on the order: in r²SCAN+rVV10 and on the same k-points, another state, with opposed spins and no net moment, has a gap that is 0.08 eV wider."]}, "run_times": {"this_property": ["HSE06 single point with band energies, 2 runs (10 atoms, 3×3×3 k-mesh, bands at 7 k-points, spin-polarised): 4.5 to 5.5 min each on 16 vCPUs (Intel Xeon).", "PBEsol+U single point, 2 runs (10 atoms, 2×2×2 k-mesh, spin-polarised): 12 to 20 s each on 4 vCPUs (Intel Xeon).", "PBEsol+U search for the lowest filling of the orbitals (10 atoms, 2×2×2 k-mesh, spin-polarised, light settings): 41 s on 4 vCPUs (Intel Xeon).", "r²SCAN+rVV10 single point with independent-particle optics, 2 runs (10 atoms, 192 k-points, spin-polarised): 1.9 min (1 k-point for the optics, 41 empty bands) and 5.8 min (76 empty bands, k·p interpolation between the k-points) on 16 vCPUs (Intel Xeon).", "Together these used 4.8 vCPU-hours."]}}